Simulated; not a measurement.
{"material": "amorphous SiO₂/largely crystalline HfO₂ with an oxide layer of 75% Tc and 25% Ge", "family": "dipole layers between amorphous silica and largely crystalline hafnia", "design": {"dopant": "Ge", "codopant": "Tc", "share": 75}, "added_cations_1e14_per_cm2": {"Ge": 1.81, "Tc": 5.44}, "method": "Learned potentials made this structure. NEP89 quenched the two films, and PET-MAD relaxed them, and then, with every mass set to 25 u, melted the middle of the stack at 5000 K, held it at 3200 K for 4.5 ps, cooled it to 1400 K in 9 ps and then to 100 K, and relaxed it. r²SCAN at 500 eV (PAW, Γ point, dipole correction) then relaxed it for up to 12 steps, towards 0.12 eV/Å. Atoms tagged 0 stayed where the potentials put them, and those tagged 2 moved as one body. The undoped stacks' and crystalline oxides' values were calculated beforehand in the DFT code, with the same PAW files. A threshold shift is the vacuum step of a blank, which is the same stack with a layer of HfO₂, less this stack's. In trials with Tc alone, no chain of bonds joined the silica to the hafnia in 8 of 11 cells. The shift of such a cell is that of two separate faces with the oxide between them, and not of a bonded gate stack.", "check_against_measurements": "This method missed its check: for six elements, differences between mean shifts were 0.32 V off, where 0.25 was allowed and predicting no change gives 0.44. That supports a large change's direction, and not its size. The other quantities are unchecked. No measured shift was compared for Ge. No measured shift was compared for Tc.", "limits": "There is no silicon channel, gate metal or fixed charge, and the layer was put at the interface by hand. The potentials have no explicit long-range electrostatics. PET-MAD's energies favour large dipoles more than r²SCAN's do, so it probably exaggerates differences between layers. The slab's free faces can set its gap. The melt's height is fixed by an assumed volume for each oxide, which the added thickness mostly repeats.", "note": "This is one small glass. Its step scatters from glass to glass by 0.6 to 1.2 V, depending on the layer, so only the mean of many is a prediction. A state's shares are as the DFT code divides it among the atoms, and another division would give other shares.", "zero_of_the_shifts": "The blank only adds HfO₂ to HfO₂, which should shift nothing, yet its vacuum step lies 0.26 ± 0.05 V from that of the stack with no layer, for an unknown cause. So the zero of these shifts is unsure by about that much, and those from the blank were mostly more negative than the measured ones.", "left_out_of_the_mean_because": "the gap was under 0.2 eV", "r2SCAN": {"vacuum_step_hafnia_less_silica_eV": -2.199, "slab_gap_eV": 0.031, "highest_filled_state_shares": {"O": 0.95, "Si": 0.05, "Hf": 0.0, "Ge": 0.0, "Tc": 0.0}, "lowest_empty_state_shares": {"O": 0.44, "Si": 0.0, "Hf": 0.02, "Ge": 0.01, "Tc": 0.53}, "threshold_shift_V": 0.522, "largest_force_left_eV_per_angstrom": 0.418, "dopants": {"Ge": {"effective_coordination_number": 3.94, "oxygen_bond_angstrom": 1.758, "share_of_its_oxygens_on_Si": 0.12, "share_of_its_oxygens_on_Hf": 0.75}, "Tc": {"effective_coordination_number": 3.95, "oxygen_bond_angstrom": 1.722, "share_of_its_oxygens_on_Si": 0.08, "share_of_its_oxygens_on_Hf": 0.48}}, "Si_O_Si_bridges": 46, "oxygens_on_one_Si": 5, "O_O_bonds": 0}, "structure_from_the_learned_potentials": {"cell_angstrom": [10.5, 10.5, 32.0], "elements": "O O O O Si O O Si Si Si O O Si O O O O Si Si O O O O O Si Si O Si O O O O O Si Si Si O Si Si Si Si O O O O O O Si O O O O O O O O O O Si Si Si O O Si O O Si O O O Si O O O Hf O O Hf O O O Hf O O Hf O Hf Hf O O O O Hf Hf Hf O O O Hf Hf O O O O O O O Hf Hf Hf Hf O O Hf Hf O O O O Hf O O Hf Hf O Hf O Hf O O O Hf O O O O O O Hf O O O O O O O O O O Ge Tc O Tc O Tc O O O O O Tc O O O O O O Ge Tc O O O O O Tc O O", "tags": "010010111110011101101110100110101000000001110010011010100001000001101110212112121222212221121112211222222211111112221111121121121212121222221211111111111111111111111111111111111", "positions_angstrom": [[6.782, 2.084, 7.679], [9.865, 8.602, 10.687], [2.41, 1.189, 8.476], [6.141, 0.869, 5.439], [0.983, 7.147, 14.657], [6.708, 7.78, 6.707], [5.571, 7.245, 12.412], [10.153, 10.09, 11.354], [10.168, 5.184, 9.968], [6.709, 8.42, 12.34], [2.592, 4.292, 12.184], [4.824, 8.987, 5.56], [7.979, 6.825, 7.125], [4.2, 2.38, 12.364], [4.83, 6.062, 10.062], [8.946, 6.131, 10.447], [10.348, 5.186, 8.361], [2.262, 0.483, 10.1], [8.676, 7.679, 10.068], [9.706, 1.882, 8.081], [1.188, 10.436, 11.318], [7.772, 8.391, 13.565], [9.703, 3.743, 10.615], [5.014, 4.557, 7.876], [5.082, 10.143, 10.868], [10.426, 5.354, 6.745], [1.465, 5.712, 6.293], [1.934, 5.77, 12.068], [2.201, 9.42, 9.408], [2.702, 5.34, 8.571], [0.958, 5.712, 10.784], [10.083, 3.88, 6.189], [6.906, 3.693, 11.477], [9.359, 0.531, 8.915], [7.016, 2.098, 6.066], [4.957, 0.007, 6.167], [5.346, 5.989, 5.617], [6.513, 0.741, 8.536], [1.21, 9.049, 8.199], [5.143, 7.518, 6.227], [9.977, 2.309, 6.535], [7.382, 8.196, 10.87], [5.917, 9.856, 12.26], [1.232, 6.026, 13.505], [9.336, 6.486, 6.25], [7.905, 10.429, 8.554], [3.682, 0.376, 10.932], [2.366, 6.455, 7.444], [0.948, 1.643, 6.2], [5.958, 9.114, 22.29], [6.018, 0.714, 10.062], [7.331, 5.355, 7.315], [9.482, 10.205, 12.81], [8.602, 1.874, 5.726], [4.048, 3.577, 10.08], [1.222, 7.476, 7.989], [6.362, 3.542, 5.666], [3.753, 7.246, 7.09], [2.174, 0.802, 6.88], [4.517, 7.22, 11.145], [5.979, 4.816, 6.595], [10.334, 9.829, 8.474], [5.356, 10.391, 7.765], [4.13, 4.898, 9.192], [1.809, 9.721, 6.852], [3.05, 6.912, 11.78], [3.096, 3.055, 11.26], [3.577, 0.885, 6.059], [9.392, 0.756, 10.493], [5.243, 1.01, 14.61], [9.166, 9.156, 13.979], [8.545, 7.534, 8.445], [7.574, 5.513, 24.735], [2.003, 9.009, 19.307], [2.322, 6.632, 25.031], [0.673, 0.693, 17.4], [9.246, 6.736, 22.892], [9.324, 1.38, 25.032], [0.388, 8.974, 21.775], [7.572, 8.039, 24.542], [4.727, 8.623, 10.356], [4.072, 4.048, 26.131], [4.064, 2.792, 24.548], [5.823, 8.005, 26.494], [2.322, 1.383, 25.033], [8.853, 2.253, 17.283], [5.824, 6.631, 25.026], [4.072, 9.297, 26.129], [2.325, 5.198, 26.561], [5.261, 1.193, 21.858], [2.978, 1.1, 19.402], [0.57, 8.038, 24.545], [7.429, 7.632, 22.426], [9.854, 9.239, 20.145], [3.374, 1.108, 21.413], [5.826, 5.196, 26.555], [0.571, 2.789, 24.55], [5.728, 6.684, 22.884], [4.107, 8.01, 22.477], [5.824, 1.381, 25.031], [9.324, 2.753, 26.503], [2.32, 8.005, 26.501], [5.823, 10.445, 26.558], [2.324, 10.447, 26.559], [4.072, 0.266, 24.739], [7.572, 2.789, 24.547], [7.413, 6.218, 20.738], [4.772, 4.579, 16.825], [6.608, 0.024, 20.965], [9.224, 1.942, 20.448], [0.048, 6.782, 18.069], [9.863, 8.76, 18.059], [8.068, 1.093, 21.725], [0.573, 9.294, 26.13], [7.574, 9.293, 26.128], [9.324, 10.444, 26.559], [10.444, 8.167, 13.996], [0.877, 3.054, 18.957], [0.362, 0.693, 20.179], [0.535, 7.054, 22.04], [10.171, 2.845, 21.893], [7.574, 0.264, 24.741], [1.324, 3.429, 22.575], [2.226, 4.403, 19.61], [9.322, 8.002, 26.497], [9.291, 0.039, 17.229], [1.723, 6.118, 18.715], [7.575, 4.047, 26.128], [4.287, 0.316, 17.157], [9.322, 5.196, 26.557], [5.227, 6.429, 16.038], [0.574, 4.045, 26.134], [2.173, 1.544, 22.949], [5.822, 2.756, 26.499], [10.181, 7.185, 20.102], [0.574, 0.262, 24.74], [0.575, 5.511, 24.741], [2.322, 2.756, 26.504], [9.325, 6.63, 25.028], [4.064, 8.041, 24.545], [5.975, 1.22, 19.254], [4.072, 5.515, 24.74], [3.335, 9.561, 21.563], [2.41, 6.962, 22.907], [0.413, 6.719, 16.103], [10.414, 3.787, 15.577], [7.75, 4.284, 15.741], [3.684, 7.833, 17.613], [6.307, 5.195, 18.328], [1.375, 1.343, 18.842], [3.581, 8.383, 19.283], [5.505, 4.253, 20.811], [4.184, 2.224, 14.133], [7.043, 0.092, 16.965], [5.738, 1.052, 17.541], [9.074, 9.894, 15.406], [2.66, 1.849, 14.698], [8.701, 5.045, 13.054], [2.771, 3.156, 21.17], [5.811, 2.682, 16.945], [6.809, 4.808, 19.942], [1.965, 2.112, 10.722], [8.559, 0.305, 19.219], [8.043, 8.887, 20.958], [4.993, 9.366, 19.47], [2.502, 7.819, 14.966], [4.705, 3.71, 14.875], [3.548, 6.892, 15.989], [8.491, 3.718, 12.043], [3.855, 7.084, 20.445], [8.017, 3.531, 19.859], [1.194, 5.133, 21.408], [2.961, 5.28, 16.262], [9.358, 5.117, 17.876], [9.118, 3.856, 16.617], [8.744, 2.353, 12.985], [3.829, 4.131, 18.502]]}, "structure_after_r2SCAN": {"cell_angstrom": [10.5, 10.5, 32.0], "elements": "O O O O Si O O Si Si Si O O Si O O O O Si Si O O O O O Si Si O Si O O O O O Si Si Si O Si Si Si Si O O O O O O Si O O O O O O O O O O Si Si Si O O Si O O Si O O O Si O O O Hf O O Hf O O O Hf O O Hf O Hf Hf O O O O Hf Hf Hf O O O Hf Hf O O O O O O O Hf Hf Hf Hf O O Hf Hf O O O O Hf O O Hf Hf O Hf O Hf O O O Hf O O O O O O Hf O O O O O O O O O O Ge Tc O Tc O Tc O O O O O Tc O O O O O O Ge Tc O O O O O Tc O O", "tags": "010010111110011101101110100110101000000001110010011010100001000001101110212112121222212221121112211222222211111112221111121121121212121222221211111111111111111111111111111111111", "positions_angstrom": [[6.782, 2.084, 7.679], [9.822, 8.589, 10.7], [2.41, 1.189, 8.476], [6.141, 0.869, 5.439], [0.823, 7.016, 14.715], [6.708, 7.78, 6.707], [5.508, 7.237, 12.381], [10.134, 10.074, 11.35], [10.136, 5.19, 9.959], [6.658, 8.384, 12.266], [2.534, 4.321, 12.152], [4.824, 8.987, 5.56], [7.979, 6.825, 7.125], [4.066, 2.395, 12.472], [4.788, 6.078, 10.061], [8.902, 6.117, 10.456], [10.348, 5.186, 8.361], [2.264, 0.509, 10.092], [8.643, 7.666, 10.059], [9.706, 1.882, 8.081], [1.184, 10.41, 11.286], [7.754, 8.277, 13.439], [9.678, 3.743, 10.609], [5.014, 4.557, 7.876], [5.07, 10.15, 10.853], [10.426, 5.354, 6.745], [1.465, 5.712, 6.293], [1.873, 5.797, 12.06], [2.212, 9.438, 9.404], [2.702, 5.34, 8.571], [0.91, 5.75, 10.77], [10.083, 3.88, 6.189], [6.859, 3.962, 11.383], [9.359, 0.531, 8.915], [7.016, 2.098, 6.066], [4.957, 0.007, 6.167], [5.346, 5.989, 5.617], [6.513, 0.741, 8.536], [1.21, 9.049, 8.199], [5.143, 7.518, 6.227], [9.977, 2.309, 6.535], [7.314, 8.185, 10.79], [5.907, 9.841, 12.234], [1.155, 5.996, 13.497], [9.336, 6.486, 6.25], [7.905, 10.429, 8.554], [3.676, 0.407, 10.946], [2.366, 6.455, 7.444], [0.948, 1.643, 6.2], [5.422, 8.542, 22.371], [6.009, 0.724, 10.059], [7.331, 5.355, 7.315], [9.502, 10.166, 12.825], [8.602, 1.874, 5.726], [4.04, 3.576, 10.099], [1.222, 7.476, 7.989], [6.362, 3.542, 5.666], [3.753, 7.246, 7.09], [2.174, 0.802, 6.88], [4.447, 7.233, 11.132], [5.979, 4.816, 6.595], [10.334, 9.829, 8.474], [5.356, 10.391, 7.765], [4.13, 4.898, 9.192], [1.809, 9.721, 6.852], [2.981, 6.946, 11.776], [3.059, 3.084, 11.263], [3.577, 0.885, 6.059], [9.395, 0.752, 10.496], [4.724, 0.553, 14.511], [9.085, 9.077, 13.926], [8.545, 7.534, 8.445], [7.031, 4.87, 24.739], [1.291, 8.398, 19.479], [1.779, 5.989, 25.036], [0.275, 0.11, 17.482], [8.7, 6.132, 22.891], [8.781, 0.737, 25.037], [-0.168, 8.403, 21.853], [7.028, 7.396, 24.547], [4.668, 8.64, 10.349], [3.529, 3.405, 26.136], [3.521, 2.148, 24.553], [5.279, 7.361, 26.499], [1.778, 0.74, 25.037], [8.5, 1.817, 17.176], [5.281, 5.987, 25.031], [3.528, 8.654, 26.134], [1.782, 4.555, 26.566], [4.75, 0.615, 22.051], [2.516, 0.285, 19.48], [0.026, 7.395, 24.55], [6.91, 7.087, 22.435], [9.39, 8.708, 20.172], [2.888, 0.574, 21.51], [5.282, 4.553, 26.559], [0.027, 2.146, 24.555], [5.201, 6.088, 22.865], [3.603, 7.383, 22.49], [5.28, 0.738, 25.036], [8.78, 2.11, 26.507], [1.777, 7.362, 26.505], [5.279, 9.802, 26.562], [1.78, 9.804, 26.563], [3.529, -0.377, 24.744], [7.029, 2.145, 24.552], [6.899, 5.738, 20.732], [4.199, 4.193, 16.927], [6.065, -0.519, 21.062], [8.734, 1.423, 20.473], [-0.427, 6.318, 17.988], [9.327, 8.257, 18.048], [7.55, 0.621, 21.723], [0.029, 8.651, 26.134], [7.03, 8.65, 26.132], [8.78, 9.8, 26.564], [10.37, 8.123, 14.075], [0.461, 2.452, 18.986], [-0.087, 0.172, 20.322], [-0.016, 6.479, 22.03], [9.688, 2.33, 21.915], [7.03, -0.379, 24.745], [0.826, 2.85, 22.63], [1.701, 3.866, 19.661], [8.778, 7.359, 26.502], [8.88, -0.432, 17.242], [1.122, 5.494, 18.736], [7.031, 3.404, 26.132], [3.904, 0.17, 17.242], [8.778, 4.553, 26.561], [4.847, 6.082, 16.371], [0.03, 3.402, 26.138], [1.617, 0.924, 22.967], [5.278, 2.113, 26.504], [9.67, 6.656, 20.091], [0.03, -0.381, 24.744], [0.031, 4.868, 24.745], [1.778, 2.112, 26.509], [8.781, 5.987, 25.032], [3.521, 7.398, 24.55], [5.65, 0.907, 19.353], [3.528, 4.872, 24.744], [2.817, 8.984, 21.531], [1.885, 6.39, 22.89], [0.12, 6.48, 16.075], [10.103, 3.319, 15.461], [7.418, 3.713, 15.437], [3.21, 7.745, 17.817], [5.855, 4.663, 18.386], [0.918, 0.733, 18.951], [3.014, 8.252, 19.534], [5.15, 3.623, 20.846], [3.63, 1.739, 14.07], [6.619, -0.299, 17.008], [5.417, 0.764, 17.63], [8.777, 9.762, 15.342], [2.084, 1.11, 14.09], [8.755, 4.975, 13.102], [2.27, 2.531, 21.181], [5.549, 2.373, 17.005], [6.393, 4.282, 19.966], [1.94, 2.118, 10.719], [8.197, -0.155, 19.214], [7.548, 8.41, 21.027], [4.619, 9.058, 19.667], [2.301, 7.656, 15.17], [3.745, 3.046, 15.236], [3.222, 6.712, 16.292], [8.414, 3.757, 11.988], [3.378, 6.739, 20.39], [7.72, 3.15, 19.84], [0.726, 4.547, 21.451], [2.509, 5.124, 16.46], [8.874, 4.684, 17.629], [8.738, 3.375, 16.412], [8.467, 2.306, 12.823], [3.357, 3.626, 18.592]]}, "run_times": ["melt and quench of 2 cells with the learned potential PET-MAD, 64 runs (177 atoms): 2,318 to 9,558 s each on 4 vCPUs (AMD EPYC, Intel Xeon).", "r²SCAN relaxation, 124 runs (177 atoms): 171 to 2,116 s each on 16 vCPUs (AMD EPYC, Intel Xeon).", "HSE06 single point, 3 runs (177 atoms): 938 to 993 s each on 16 vCPUs (AMD EPYC)."]}